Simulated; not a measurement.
{"formula": "Bi3CoO7", "space_group": "Ama2", "property": "relaxed structure and formation energy", "method": {"name": "r²SCAN+U (U = 2.3 eV on Co)", "program": "dft", "known_error": "On oxides and halides with a U in our tests, it missed measured formation enthalpies by 0.03 eV per atom and volumes by 1% on average. Its competing phases and elements may have used any of our builds. Put on one zero, their energies agreed within 0.13 meV per atom in nine of ten, but about one magnetic run in fifty ended in another state."}, "notes": ["A learned potential took the relaxation's first steps, and DFT finished it. No distortion of lower symmetry was looked for, except any that an order of spins or orbitals brings, so the crystal may be unstable against one.", "The values with spin–orbit coupling rest on a further run, with no atom moved. All the others leave it out. In our tests on four compounds of Pb, formation energies lay 0.12 eV per atom below measured enthalpies on average without the coupling, and 0.03 below with it.", "The hull is built from a list of measured and predicted phases of these elements, in the same method. Most of those were relaxed by a learned potential and then loosely by DFT, which in a few left the potential's cell as it was.", "The energies of the metals with a U, and of O₂, F₂ and Cl₂, each have a shift that is fitted to measured formation enthalpies.", "A label such as Bi1 counts that element's sites, in the structure's order.", "The formation energy is relative to rhombohedral Bi, Co's fitted energy and O₂'s fitted energy.", "In a compound of low-spin Fe, Co or Ni without moments, the gap in r²SCAN+U can be too wide as well as too narrow."], "caution": "Some of these results are doubtful; see the notes after them.", "structure": {"cell": {"a": 7.413, "b": 10.132, "c": 7.723}, "sites": [["Bi", "4a", 0, 0, 0], ["Bi", "4b", 0.25, 0.2004, 0.3363], ["Bi", "4b", 0.25, 0.2466, 0.7947], ["Co", "4a", 0, 0, 0.5805], ["O", "4b", 0.25, 0.067, 0.5838], ["O", "4b", 0.25, 0.1338, 0.0168], ["O", "4b", 0.25, 0.3429, 0.555], ["O", "8c", 0.028, 0.3734, 0.2616], ["O", "8c", 0.0433, 0.3724, 0.8919]], "relaxed_in": "r²SCAN+U (U = 2.3 eV on Co)", "before_relaxation": {"source": "a calculated one from the Alexandria database", "space_group": "C222_1", "cell": {"a": 7.759, "b": 10.521, "c": 7.442}, "sites": [["Bi", "4a", 0.0421, 0, 0], ["Bi", "8c", 0.2286, 0.272, 0.7583], ["Co", "4a", 0.5069, 0, 0], ["O", "4b", 0, 0.1427, 0.25], ["O", "4b", 0, 0.5702, 0.25], ["O", "4b", 0, 0.8537, 0.25], ["O", "8c", 0.1834, 0.3667, 0.0358], ["O", "8c", 0.2049, 0.3775, 0.4683]]}}, "values": {"formation_energy_eV_per_atom": -1.166, "energy_above_hull_meV_per_atom": 86, "band_gap_eV": 0.67, "gap_is_direct": true, "least_direct_gap_eV": 0.67, "density_g_per_cm3": 9.14, "volume_Å3_per_atom": 13.18, "magnetic_order": "none", "list_of_orders": [{"order": "no moments", "energy_meV_per_magnetic_atom": 0}, {"order": "parallel spins (1.9 to 2.9 μB on Co)", "energy_meV_per_magnetic_atom": 351}], "formation_energy_with_spin_orbit_eV_per_atom": -1.037, "band_gap_with_spin_orbit_eV": 0.67, "least_direct_gap_with_spin_orbit_eV": 0.67, "dimensions_of_bonding": 3, "is_polar": true, "nearest_neighbours_Å": {"Co–O": 1.91, "Bi–O": 2.06}, "neighbours": {"Bi1": "6 O (2 at 2.25, 2 at 2.30 and 2 at 2.48 Å)", "Bi2": "7 O at 2.22 to 2.56 Å", "Bi3": "7 O (4 at 2.06 to 2.13 and 3 at 2.41 to 2.44 Å)", "Co": "6 O (2 at 1.91 and 4 at 1.97 Å) [CoO₆ octahedron, angles 82 to 97°]", "O1": "2 Co at 1.97 Å (140° apart) and 2 Bi at 2.34 and 2.44 Å", "O2 and O3": "4 Bi at 2.06 to 2.56 Å", "O4": "1 Co at 1.91 Å and 3 Bi (1 at 2.25, 1 at 2.41 and 1 at 2.47 Å)", "O5": "1 Co at 1.97 Å and 2 Bi at 2.13 and 2.34 Å"}, "shortest_distances_of_other_pairs_Å": {"Bi–Co": 3.24, "Bi–Bi": 3.49, "Co–Co": 3.71}, "lowest_mixture_of_other_formulas": [{"formula": "BiO2", "space_group": "C2/c", "share_of_atoms": 0.455, "formation_energy_eV_per_atom": -1.199, "structure_is_from": "the Materials Project"}, {"formula": "Bi4O7", "space_group": "P-1", "share_of_atoms": 0.333, "formation_energy_eV_per_atom": -1.291, "structure_is_from": "the Materials Project"}, {"formula": "Co3O4", "space_group": "Fd-3m", "share_of_atoms": 0.212, "formation_energy_eV_per_atom": -1.309, "structure_is_from": "the Materials Project"}], "energy_above_that_mixture_meV_per_atom": 86}, "notes_on_the_results": {"notes": ["With a gap as narrow as this crystal's, r²SCAN+U can put the wrong valley lowest, as it does in Ge.", "The crystal's relaxation moved far from the starting structure.", "The crystal's relaxation began in space group C222_1 with 22 atoms in the primitive cell, and didn't keep that symmetry.", "Through its 6 O, Bi1 shares edges with 6 Bi and 1 Co, and corners with 4 Bi (Bi–O–Bi 102 to 117°). Through their 7 O, Bi2 and Bi3 each share edges with 5 Bi and 2 Co, and corners with 3 Bi and 2 Co. Through its 6 O, Co shares edges with 5 Bi, and corners with 4 Bi and 2 Co (Co–O–Co 140°).", "No other structure of this formula was found to lie lower.", "This is the lowest state found from seven collinear starts. The list's distances and energies, per Co, are from rougher runs with fewer k-points, on the structure relaxed from parallel spins. With the two compared states relaxed and with the full k-points, this state lies 75 meV per Co below parallel spins. In the list, the state at +351 is a metal.", "Occupations of the d shells' natural orbitals, out of 1 for each spin, with U = 2.3 eV on Co: Co, 0.99, 0.98 × 2, 0.33 × 2 in both spins.", "A run that starts from free atoms' orbitals, with high parallel spins, ends instead in a metal with moments of 2.1 μB. That lies 15 meV per atom above the lowest state that a search of the orbitals finds, with both on a starting guess that a learned potential had relaxed and DFT hadn't.", "The band gap is direct, at the zone-boundary point k = (0.5, 0.5, 0.5). Here k is in the reciprocal axes of the conventional cell.", "Spin–orbit coupling changes the gap by at most a third, and on average narrows the direct gaps by under a third of the least one, so the bands are taken not to be inverted by it."]}, "run_times": {"relaxation_and_ground_state": ["The learned potential PET-OMat, first guess at the structure, which DFT may not use (22 atoms): 10 s on 4 vCPUs (Intel Xeon).", "r²SCAN+U single point, 7 runs (22 atoms): from 35 s (128 k-points, light settings) to 5.7 min (36 k-points, spin-polarised) on 4 vCPUs (AMD EPYC), summing to 11 min.", "r²SCAN+U single point, 43 runs: from 12 s (22 atoms, 48 k-points) to 8.7 min (22 atoms, 300 k-points, spin-polarised) on 16 vCPUs (AMD EPYC), summing to 94 min.", "r²SCAN+U search for the lowest filling of the orbitals, 2 runs (22 atoms, 8 k-points, spin-polarised, light settings): 10 min each on 4 vCPUs (AMD EPYC).", "r²SCAN+U relaxation, 24 runs: from 37 s (22 atoms, 144 k-points, 2 steps) to 37 min (22 atoms, 300 k-points, spin-polarised, 22 steps) on 16 vCPUs (AMD EPYC), summing to 3.8 h.", "r²SCAN+U single point (44 atoms, 150 k-points, spin-polarised): 29 min on 16 vCPUs (AMD EPYC).", "r²SCAN+U relaxation, unconverged (22 atoms, 144 k-points, spin-polarised, 32 steps): 19 min on 16 vCPUs (AMD EPYC).", "r²SCAN+U single point with band energies, 3 runs (22 atoms, 144 k-points): from 31 s (bands at 48 k-points) to 62 s (bands at 247 k-points) on 16 vCPUs (AMD EPYC), summing to 2.1 min.", "r²SCAN+U+SOC single point with band energies, 2 runs (22 atoms, 48 k-points): 2.6 min (bands at 12 k-points) and 32 min (with a search for the band edges over many further k-points) on 16 vCPUs (AMD EPYC).", "Together these used 111 vCPU-hours."]}}